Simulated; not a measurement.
{"formula": "SrPt2Sn4", "space_group": "Pnma", "property": "Mössbauer parameters", "of": {"nucleus": "119Sn"}, "method": {"name": "r²SCAN", "program": "dft", "known_error": "In our tests its isomer shifts missed 27 measured ones by 0.12 mm/s on average, and its splittings were typically a quarter off, and too large for tin(II)."}, "notes": ["The parameters are for atoms at rest. Velocities are for the γ ray of 23.87 keV. The splitting has the sign of eQVzz, for the excited level's tabulated quadrupole moment Q of −132 mb (Stone, IAEA, INDC(NDS)-0833, 2021). A site's number counts its element's sites in the structure's order.", "The isomer shift is against CaSnO₃ or SnO₂, from the density at the nucleus by a straight line that is fitted to the measured shifts of 27 sites. How well it ranks similar crystals hasn't been tested.", "Spin–orbit coupling is left out, which can move the gradients at and beside Pt and Sn. In our tests it moved some heavy elements' by next to nothing, and Bi's in Bi₂Se₃ by over half."], "structure": {"cell": {"a": 18.825, "b": 4.575, "c": 7.451}, "sites": [["Sr", "4c", 0.1432, 0.25, 0.0176], ["Pt", "4c", 0.2122, 0.25, 0.5338], ["Pt", "4c", 0.4671, 0.25, 0.7477], ["Sn", "4c", 0.0656, 0.25, 0.4775], ["Sn", "4c", 0.3057, 0.25, 0.235], ["Sn", "4c", 0.3185, 0.25, 0.821], ["Sn", "4c", 0.4669, 0.25, 0.3677]], "relaxed_in": "r²SCAN", "starting_structure": "a calculated one from the Alexandria database"}, "values": {"sites": {"Sn1": {"isomer_shift_mm_per_s": 2.31, "quadrupole_splitting_mm_per_s": 0.57, "Vzz_1e21_V_per_m2": -6.41, "asymmetry": 0.67, "Vzz_axis": "at 17° to its shortest bond (to Pt)"}, "Sn2": {"isomer_shift_mm_per_s": 2.08, "quadrupole_splitting_mm_per_s": -1.08, "Vzz_1e21_V_per_m2": 12.8, "asymmetry": 0.36, "Vzz_axis": "at 90° to its shortest bond (to Pt)"}, "Sn3": {"isomer_shift_mm_per_s": 2.15, "quadrupole_splitting_mm_per_s": -0.64, "Vzz_1e21_V_per_m2": 7.24, "asymmetry": 0.61, "Vzz_axis": "at 84° to its shortest bond (to Pt)"}, "Sn4": {"isomer_shift_mm_per_s": 2.06, "quadrupole_splitting_mm_per_s": -0.99, "Vzz_1e21_V_per_m2": 11.8, "asymmetry": 0.25, "Vzz_axis": "at 89° to its shortest bond (to Pt)"}}, "mean_isomer_shift_mm_per_s": 2.15}, "ground_state": {"method": "r²SCAN", "program": "dft", "energy_above_hull_meV_per_atom": 24, "magnetic_order": "none"}, "notes_on_the_results": {"notes": ["By Löwdin's projections, Sn2's valence shell holds 1.41 s and 2.65 p electrons, of which the p orbital along the axis of Vzz holds 0.79 electrons, and the two across it 0.93 each on average; Sn3's valence shell holds 1.43 s and 2.60 p electrons, of which the p orbital along the axis of Vzz holds 0.81 electrons, and the two across it 0.89 each on average; Sn4's valence shell holds 1.40 s and 2.63 p electrons, of which the p orbital along the axis of Vzz holds 0.79 electrons, and the two across it 0.92 each on average. These counts move charge from anions to cations, so they compare only between sites with like neighbours, and to about 0.03 electron. In our tests an imbalance of under 0.2 electron followed the gradient poorly. In a few test crystals an s electron was worth about +3.6 mm/s of shift, and a p electron −0.4."]}, "run_times": {"this_property": ["r²SCAN single point with electric field gradients, 2 runs (28 atoms): 31 s (100 k-points) and 63 s (160 k-points) on 16 vCPUs (Intel Xeon).", "r²SCAN single point (28 atoms, 140 k-points): 70 s on 16 vCPUs (Intel Xeon).", "Together these used 44 vCPU-minutes."]}}